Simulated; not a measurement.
{"formula": "AcCrPoO6", "space_group": "P-31c", "property": "magnetic ordering temperature, exchange couplings and magnons", "method": {"name": "r²SCAN linear response, with a classical Monte Carlo", "program": "The DFT code and UppASD 6.0.2", "known_error": "On insulators it came within a fifth of the measured ordering temperature for 10 of 16 in our first test, but within a quarter for only 3 of 11 in a second, where it gave 0.5 to 5 times the measured one."}, "notes": ["These values belong to the calculated collinear order, which may well not be the real one, and another order would have others.", "The spins are turned slightly, with all the electrons free to relax, and the energy is mapped on E = −Σ J e·e over pairs of unit vectors, so a positive J favours parallel spins.", "The response is on a k-mesh of 64 points, with 372 empty bands and a smearing of 0.05 eV.", "The model leaves out anisotropy, which can hold a collinear order against a small gain.", "The Curie–Weiss temperature is much rougher than an ordering temperature, and can have the wrong sign where couplings compete.", "A coupling's neighbours are the number of such pairs that an atom of its first site has, on average.", "With the same couplings, quantum spins S would have mean-field and Curie–Weiss temperatures (S + 1)/S times as large as these classical ones.", "For Cr, Mn, Fe and Ni, r²SCAN's couplings are about 1.1 to 1.7 times too strong (judging by Alaei et al., arXiv:2504.15764). Classical spins order too low, which partly hides that in the temperature.", "The values leave out spin–orbit coupling.", "The remaining notes are on the crystal's structure and ground state.", "Nearly all the compounds of Po from which the hull is built are copies of like elements' compounds, so a missing competing phase is likelier than usual.", "r²SCAN can choose the wrong magnetic order, or give one to a crystal that really has none."], "caution": "Some of these results are doubtful; see the notes after them.", "structure": {"cell": {"a": 5.327, "c": 10.792}, "sites": [["Cr", "2c", "1/3", "2/3", 0.25], ["Ac", "2b", 0, 0, 0], ["Po", "2d", "2/3", "1/3", 0.25], ["O", "12i", -0.0163, 0.3649, 0.6462]], "relaxed_in": "r²SCAN", "starting_structure": "a guess, made by putting other elements into another crystal's structure, with its cell estimated from like compounds, by learned potentials and a fit to DFT's volumes"}, "values": {"neel_temperature_K": null, "mean_field_temperature_K": null, "curie_weiss_temperature_K": -368, "model_keeps_the_order": false, "magnon_bandwidth_meV": null, "mean_spins_with_what_they_induce_μB": {"Cr": 2.79}, "chief_couplings": [{"pair": "Cr–Cr", "distance_Å": 5.33, "neighbours": 6, "spins": "67% opposed", "J_meV": -15.8}, {"pair": "Cr–Cr", "distance_Å": 8.18, "neighbours": 6, "spins": "parallel", "J_meV": 0.04}, {"pair": "Cr–Cr", "distance_Å": 9.23, "neighbours": 6, "spins": "67% opposed", "J_meV": -0.15}]}, "ground_state": {"method": "r²SCAN", "program": "dft", "energy_above_hull_meV_per_atom": 143, "magnetic_order": "antiferromagnetic"}, "notes_on_the_results": {"notes": ["In this calculation it is an insulator.", "All of one atom's couplings add up to: Cr +38.6 meV. In such a sum each counts as positive where it favours this order. The model fades them out between 7 and 14 Å, and each sum is of the faded ones, though the chief couplings are given whole. Pairs that the crystal's symmetry relates have different couplings in this order, which no Heisenberg model on a rigid lattice would give. The couplings are therefore averaged, and then add up to: Cr +32.1 meV. In the model, parallel spins lie 64 meV per spin above this order, with the structure held.", "Cooled in UppASD, the model ends in a spiral or canted state, 7.2 meV per spin below this order. That gain is 31.0% of the cooled state's energy. In that state the Cr–Cr pairs at 5.33 Å that are parallel in this order have a mean cosine of −0.50, and the Cr–Cr pairs at 5.33 Å that are opposed in this order have a mean cosine of −0.50. That is for the averaged couplings. With those that were calculated, a small turn lowers this order's energy markedly, so a canted state or another order may lie lower.", "In a classical Monte Carlo (UppASD) the cooled state orders at 63 K, against 180 K in mean field. Since that state isn't the collinear order that was calculated, neither of its temperatures is given as a value. Couplings from small turns may not hold so far from the calculated order, so they suggest only that turning some spins would lower it. In two directions or three the order has next to no stiffness against a slow twist, since its couplings are weak there, or cancel. The Monte Carlo's figure then rests on what little holds the order together, and on the shape of the sample that was simulated, so it isn't given as a value. Whether and where the real crystal orders would also depend on quantum fluctuations and on the anisotropy, which is left out.", "The remaining notes are on the crystal's structure and ground state.", "A non-collinear magnetic order, of which none was calculated, is likely to be lower.", "The ground state's band edges weren't searched for again with spin–orbit coupling, so its gap with that may be too wide.", "Without a U, the gap in r²SCAN of a compound with moments on an open d shell can be several times too narrow."]}, "run_times": {"this_property": ["r²SCAN single point (36 atoms, 36 k-points, spin-polarised, light settings): 28 s on 16 vCPUs (Intel Xeon).", "r²SCAN single point with exchange couplings (36 atoms, 64 k-points, spin-polarised): 26 min on 32 vCPUs (Intel Xeon).", "UppASD, classical Heisenberg Monte Carlo temperature scan with the model's ground state (4 spins and 148 couplings per cell, supercells of some thousands of spins): 48 s on 16 vCPUs (Intel Xeon).", "Together these used 14 vCPU-hours."]}}